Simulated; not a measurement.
{"formula": "BaBiTaO6", "space_group": "P-31c", "property": "relaxed structure and formation energy", "method": {"name": "r²SCAN", "program": "dft", "known_error": "On oxides and halides in our tests, it missed measured formation enthalpies by 0.07 eV per atom and volumes by 1% on average. Its competing phases and elements may have used one too. Put on one zero, their energies agreed within 0.13 meV per atom in nine of ten, but about one magnetic run in fifty ended in another state."}, "notes": ["A learned potential took the relaxation's first steps, and DFT finished it. No distortion of lower symmetry was looked for, except any that an order of spins or orbitals brings, so the crystal may be unstable against one.", "The values with spin–orbit coupling rest on a further run, with no atom moved. All the others leave it out. In our tests on four compounds of Pb, formation energies lay 0.12 eV per atom below measured enthalpies on average without the coupling, and 0.03 below with it.", "The hull is built from a list of measured and predicted phases of these elements, in the same method. Most of those were relaxed by a learned potential and then loosely by DFT, which in a few left the potential's cell as it was.", "In our tests the cohesive energies of 22 transition metals missed by 0.4 eV per atom on average, and a compound carries its elements' errors in proportion.", "Without spin–orbit coupling, which lowers free atoms of Tl, Pb, Bi and Po, the cohesive energy is too high.", "The formation energy is relative to bcc Ba, rhombohedral Bi, bcc Ta and O₂ molecules.", "Our list of phases has no other structure of this formula, so none was compared.", "The gap in r²SCAN is typically 20 to 30% too narrow, by our tests."], "values": {"formation_energy_eV_per_atom": -2.34, "energy_above_hull_meV_per_atom": 50, "cohesive_energy_eV_per_atom": 5.6, "band_gap_eV": 2.05, "gap_is_direct": false, "least_direct_gap_eV": 2.08, "density_g_per_cm3": 6.92, "volume_Å3_per_atom": 16.63, "magnetic_order": "none", "formation_energy_with_spin_orbit_eV_per_atom": -2.287, "band_gap_with_spin_orbit_eV": 2.08, "least_direct_gap_with_spin_orbit_eV": 2.09, "dimensions_of_bonding": 3, "is_polar": false, "nearest_neighbours_Å": {"Ta–O": 2.0, "Bi–O": 2.11, "Ba–O": 2.74}, "neighbours": {"Ba": "6 O at 2.74 Å [BaO₆ octahedron, angles 86 to 94°]", "Bi": "6 O at 2.11 Å [BiO₆ octahedron, angles 76 to 100°]", "Ta": "6 O at 2.00 Å [TaO₆ octahedron, angles 81 to 100°]", "O": "1 Ta at 2.00 Å, 1 Bi at 2.11 Å (Ta–O–Bi 102°) and 1 Ba at 2.74 Å"}, "shortest_distances_of_other_pairs_Å": {"Bi–Ta": 3.18}, "lowest_mixture_of_other_formulas": [{"formula": "BaBi2O6", "space_group": "P-31m", "share_of_atoms": 0.5, "formation_energy_eV_per_atom": -1.497, "structure_is_by_analogy": true}, {"formula": "BaTa2O6", "space_group": "Pbam", "share_of_atoms": 0.5, "formation_energy_eV_per_atom": -3.283, "structure_is_by_analogy": true}], "energy_above_that_mixture_meV_per_atom": 50}, "structure": {"cell": {"a": 5.516, "c": 11.36}, "sites": [["Ba", "2b", 0, 0, 0], ["Bi", "2c", "1/3", "2/3", 0.25], ["Ta", "2d", "2/3", "1/3", 0.25], ["O", "12i", 0.0144, 0.3977, 0.6493]], "relaxed_in": "r²SCAN", "before_relaxation": {"source": "a calculated one from the Alexandria database", "space_group": "P-31c", "cell": {"a": 5.59, "c": 11.508}, "sites": [["Ba", "2b", 0, 0, 0], ["Bi", "2c", "1/3", "2/3", 0.25], ["Ta", "2d", "2/3", "1/3", 0.25], ["O", "12i", 0.0175, 0.3985, 0.649]]}}, "notes_on_the_results": {"notes": ["Through its 6 O, Ba shares corners with 6 Bi and 6 Ta. Through its 6 O, Bi shares edges with 3 Ta, and corners with 6 Ba. Through its 6 O, Ta shares edges with 3 Bi, and corners with 6 Ba.", "No moments survive from a start with parallel spins.", "The band gap is indirect, from a point near k = (0.66, −0.32, 0.49) to Γ. The least direct gap lies at Γ. Here k is in the reciprocal axes of the conventional cell."]}, "run_times": {"relaxation_and_ground_state": ["The learned potential PET-MAD, first guess at the structure, which DFT may not use (18 atoms): 16 s on 4 vCPUs (Intel Xeon).", "r²SCAN single point, 3 runs (18 atoms): from 9 s (32 k-points) to 14 s (196 k-points) on 4 vCPUs (AMD EPYC), summing to 37 s.", "r²SCAN relaxation (18 atoms, 32 k-points, 6 steps): 17 s on 4 vCPUs (AMD EPYC).", "r²SCAN single point with band energies, 2 runs (18 atoms, 32 k-points): 12 s (bands at 22 k-points) and 14 s (bands at 36 k-points) on 4 vCPUs (AMD EPYC).", "r²SCAN+SOC single point with band energies (18 atoms, 32 k-points, bands at 8 k-points): 14 s on 16 vCPUs (AMD EPYC).", "Together these used 10 vCPU-minutes."]}}